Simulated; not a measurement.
{"formula": "TlBSe3", "space_group": "Cc", "property": "lattice thermal conductivity", "of": {"temperature_K": 300}, "method": {"name": "the phonons' Boltzmann equation with three-phonon, four-phonon and isotope scattering, and wave-like tunnelling between branches, on forces from r²SCAN", "program": "The DFT code, phono3py 4.13 and FourPhonon 1.3, with our own scripts for the force constants", "known_error": "In our tests near 300 K, some in PBEsol, crystals that were too anharmonic for this method or had imaginary modes came out at 0.3 to 4 times the measured value."}, "notes": ["An element's sites are numbered in the order in which the structure lists them.", "Wavevectors q are in the reciprocal axes of the conventional cell.", "The vibrations are calculated without spin–orbit coupling, which can shift them with such heavy atoms."], "caution": "Some of these results are doubtful; see the notes after them.", "structure": {"cell": {"a": 7.366, "b": 12.324, "c": 6.207, "beta": 116.77}, "sites": [["Tl", "4a", 0, 0.169, 0], ["B", "4a", 0.0341, 0.4774, 0.5981], ["Se", "4a", 0.208, 0.4481, 0.9583], ["Se", "4a", 0.2748, 0.066, 0.5415], ["Se", "4a", 0.4214, 0.1643, 0.9096]], "relaxed_in": "r²SCAN", "starting_structure": "a measured one from the Crystallography Open Database"}, "values": {"conductivity_W_per_m_K": null}, "ground_state": {"method": "r²SCAN", "program": "dft", "energy_above_hull_meV_per_atom": 5, "magnetic_order": "none"}, "notes_on_the_results": {"notes": ["The conductivity isn't settled, since at 300 K the calculated widths of its phonons are on average 10.7% of their frequencies, and we trust this perturbation theory only up to 8%. Without four-phonon scattering, whose calculated rates are unsure once they are so high, the mean width would be 6.5%. The fitted force constants give no imaginary phonon.", "The solution itself came to 0.29 W/(m K), as a mean over directions. That and the figures below may be far off, and count as no values. In our tests, crystals that were too anharmonic mostly came out at 0.4 to 0.9 times their measured conductivities, but CuI at 4 times. The force constants were fitted to the forces in 142 randomly displaced supercells, with Born charges found by perturbation theory with r²SCAN.", "By direction, the solution came to 0.24 W/(m K) along a, 0.14 along b and 0.58 along c, and its principal values are 0.14, 0.16 and 0.58. The lowest lies along b.", "The heat capacity is 1.45 MJ/(m³ K). In displacements as large as classical thermal motion's, the cubic forces are 18% of the harmonic ones. The strongest bonds set that figure, which says little of a loosely held atom. Over all the modes, most of which carry little heat, the phonons' widths are on average 10.7% of their frequencies, and would be 6.5% without four-phonon scattering. Four-phonon collisions make 28% of the scattering of those that carry the heat.", "Half of the heat is carried by phonons below 102 cm⁻¹, and nine tenths below 197, in a spectrum that reaches 658 and whose widest gap runs from 272 to 542. Half is carried by free paths of over 1.7 nm, in modes that hold 4.1% of the heat capacity. Half is carried by phonons that are faster than 0.98 km/s, and half by those that live longer than 2.1 ps. These medians follow whichever modes still carry the heat, so more scattering can raise them. Those figures are of the mean over directions. In the worst one, half of the heat is carried by modes that hold 0.54% of the heat capacity, and the carriers' velocities have a median component that way of 0.62 km/s, and their lifetimes a median of 2.0 ps. In the best, those are 3.4%, 0.96 km/s and 2.1 ps.", "By frequency, in steps of 25 cm⁻¹ from zero, the shares of the heat are 31, 11, 5, 2, 12, 8, 6, 17, 1 and 3%, with 4% above 250. By branch, counted from the lowest at each wavevector, the first 6 carry 9, 14, 10, 3, 2 and 2%, and the other 24 together 61%.", "These are the 8 modes with the largest shares of the heat on this mesh of 990 wavevectors, each with its number of equivalent wavevectors, its frequency, speed and lifetime, and their joint share: branch 3 at q = (1/9, 0, 0), ×2, 12 cm⁻¹, 2.2 km/s, 11 ps, 1.8%; branch 2 at q = (1/9, 0, −1/11), ×2, 10 cm⁻¹, 1.7 km/s, 18 ps, 1.7%; branch 2 at q = (1/9, 0, 0), ×2, 8 cm⁻¹, 2.0 km/s, 11 ps, 1.6%; branch 2 at q = (1/9, 1/5, −1/11), ×4, 13 cm⁻¹, 1.5 km/s, 9.8 ps, 1.4%; branch 3 at q = (1/9, 0, −1/11), ×2, 17 cm⁻¹, 2.9 km/s, 4.4 ps, 1.3%; branch 2 at q = (1/9, 1/5, 0), ×4, 10 cm⁻¹, 1.7 km/s, 6.9 ps, 1.2%; branch 1 at q = (0, 0, 1/11), ×2, 6 cm⁻¹, 1.0 km/s, 31 ps, 1.1%; branch 3 at q = (0, 0, 1/11), ×2, 19 cm⁻¹, 3.0 km/s, 3.4 ps, 1.0%. The modes nearest Γ also stand for the longer waves that the mesh misses, so their shares, and those of the lowest frequencies, depend on the mesh. The four-phonon rates are sampled at random, so the lifetime and share of a mode that is scattered mostly that way can be far off.", "It would be 30% higher without four-phonon scattering, 8% higher with one isotope of each element, and the same by relaxation times, which treat every collision as resisting the flow. Tunnelling between modes gives 41% of it, or 0.12 W/(m K), which is left out of the shares of the heat above. Our own correction for the longest sound waves, which phono3py's mesh samples poorly, gives 4% of the conductivity. In grains of 100 nm, whose walls scatter every phonon, it is 0.29 W/(m K), or 100% as much. That includes 0.12 W/(m K) of tunnelling, which was calculated again with the walls' scattering added to the modes' widths. Of the heat in those grains, tunnelling aside, half is carried below 103 cm⁻¹ and nine tenths below 197, and the lowest three branches carry 30%. With tunnelling, the conductivity within such a grain is 0.23 W/(m K) along a, 0.14 along b and 0.56 along c. Tunnelling isn't calculated again for the mean values without four-phonon scattering and with one isotope of each element, but is held at 0.12 W/(m K).", "By the fitted force constants, the lowest optical mode at Γ is 26 cm⁻¹, with 76% of its kinetic energy on Tl and 23% on Se (11% on Se1); and the lowest mode of the waves that double the cell, at q = (1/2, 1/2, 0), is 13 cm⁻¹, with 64% of its kinetic energy on Tl and 36% on Se (17% on Se3 and 15% on Se1). Under 40 cm⁻¹ the fit can be off by tens of cm⁻¹, and can hide a weak instability. A mode can be low because its atoms are heavy, so these shares needn't show which atom is held most loosely.", "At 300 K its phonons are strongly damped. Heat then also shifts their frequencies, which is left out, and can change the value by a third or more.", "In its harmonic spectrum, by frozen waves, a mode at Γ or on the zone's boundary is too soft, beside the calculation's noise, to be sure of its frequency or that it's real.", "The remaining notes are on the crystal's structure and ground state.", "An estimate puts this formula's other structure higher. It rests on a stored DFT result in the DFT code's r²SCAN+rVV10, shifted by a fit to the scale of the DFT code's r²SCAN. Only the shift depends on a structure that a learned potential relaxed.", "Without spin–orbit coupling, a narrow gap in r²SCAN of a compound of Sb, Te, Hg or Tl can be too wide as well as too narrow."]}, "run_times": {"this_property": ["Drawing of randomly displaced supercells: 1 s on 4 vCPUs (AMD EPYC).", "r²SCAN single point, 42 runs: from 19 s (30 atoms, 2×2×2 k-mesh) to 36 s (30 atoms, 12 k-points) on 4 vCPUs (AMD EPYC), summing to 18 min.", "r²SCAN single point, 104 runs: from 7 s (40 atoms, 2×2×2 k-mesh) to 25 s (50 atoms, 16 k-points) on 16 vCPUs (AMD EPYC), summing to 25 min.", "r²SCAN DFPT permittivity and Born charges with their ground state (10 atoms, 60 k-points, further k-points of its own for the field's response): 38 s on 16 vCPUs (AMD EPYC).", "phono3py and FourPhonon, phonon Boltzmann transport with three-phonon scattering and randomly sampled four-phonon processes, after a fit of force constants to given forces (10 atoms, 990 three-phonon q-points): 6.8 min on 16 vCPUs (AMD EPYC).", "Together these used 9.9 vCPU-hours."]}}